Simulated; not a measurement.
{"formula": "GeSbF5", "space_group": "P1", "property": "second-order optical susceptibility", "method": {"name": "r²SCAN perturbation theory to third order, for the electrons at low frequency with the ions held, on the structure from r²SCAN+rVV10", "program": "The DFT code, with our own scripts for the figures over directions", "known_error": "In our tests on 17 crystals with gaps over 1.5 eV in r²SCAN, a main entry was typically 15% from the one measured with infrared light and at worst 3 times it, in NaNO₂, and small entries were far rougher."}, "notes": ["The response has local fields but no excitons, and keeps r²SCAN's own gap, which is about 4.9 eV on its k-mesh, though a mesh can miss the band edges.", "d is half of χ⁽²⁾, in Voigt's notation with x along a and y in the plane of a and b. Symmetry, and Kleinman's at low frequency, gives the entries that aren't listed, and all change sign in the inverted crystal.", "A powder's d is Kurtz and Perry's root mean square over orientations, which ignores phase matching. The largest d is a size, without its sign.", "Miller's ratio is the powder's d over the cube of the mean linear susceptibility.", "The values leave out spin–orbit coupling.", "The remaining notes are on the crystal's structure and ground state.", "The gap of a halide in r²SCAN+rVV10 is typically 25 to 35% too narrow, by our tests.", "With spin–orbit coupling a gap in r²SCAN+rVV10 is usually too narrow, so it needn't be nearer the real one than the gap without."], "caution": "The crystal's structure or ground state is in some doubt; see the notes after the results.", "structure": {"cell": {"a": 6.023, "b": 7.17, "c": 6.193, "alpha": 108.65, "beta": 95.47, "gamma": 114.74}, "sites": [["Ge", "1a", 0, 0, 0], ["Ge", "1a", 0.4404, 0.9417, 0.5485], ["Sb", "1a", 0.1802, 0.4368, 0.7548], ["Sb", "1a", 0.7216, 0.5239, 0.2638], ["F", "1a", 0.0807, 0.7967, 0.8109], ["F", "1a", 0.0995, 0.7778, 0.3207], ["F", "1a", 0.2881, 0.2669, 0.5216], ["F", "1a", 0.3529, 0.2298, 0.067], ["F", "1a", 0.3788, 0.6653, 0.6039], ["F", "1a", 0.5446, 0.8236, 0.2991], ["F", "1a", 0.6603, 0.5635, -0.0304], ["F", "1a", 0.8514, 0.3367, 0.0856], ["F", "1a", 0.875, 0.3357, 0.5156], ["F", "1a", 0.953, 0.0806, 0.7327]], "relaxed_in": "r²SCAN+rVV10", "starting_structure": "a calculated one from the Alexandria database"}, "values": {"powder_d_pm_per_V": 1.15, "largest_d_with_pump_and_harmonic_polarised_alike_pm_per_V": 1.93, "light_polarised_for_that_d": "at θ = 67° from z and φ = 144° from x", "d_pm_per_V": {"d31": 1.1, "d33": 0.73, "d16": 0.69, "d12": -0.56, "d32": 0.47, "d13": 0.45, "d22": -0.33, "d14": -0.19, "d11": -0.11, "d23": -0.01}, "refractive_indices_for_light_polarised": {"at θ = 22° from z and φ = 177° from x": 1.616, "at θ = 72° from z and φ = −40° from x": 1.702, "at θ = 77° from z and φ = 54° from x": 1.71}, "miller_ratio_pm_per_V": 0.193}, "ground_state": {"method": "r²SCAN+rVV10", "program": "dft", "energy_above_hull_meV_per_atom": 35, "magnetic_order": "none"}, "notes_on_the_results": {"notes": ["The remaining notes are on the crystal's structure and ground state.", "The crystal's relaxation moved far from the starting structure."]}, "run_times": {"this_property": ["r²SCAN DFPT Raman tensors and χ⁽²⁾ with their ground state (14 atoms, 3×3×3 k-mesh, further k-points of its own for the field's response): 84 s on 16 vCPUs (AMD EPYC)."]}}